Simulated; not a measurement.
{"formula": "SrIr2Si2", "space_group": "P4/nmm", "property": "relaxed structure and formation energy", "method": {"name": "r²SCAN", "program": "our DFT code", "known_error": "On alloys and other crystals with few anions or none in our tests, it missed measured formation enthalpies by 0.05 eV per atom and volumes by 1.5% on average. Its competing phases and elements may have used any of our builds. Put on one zero, their energies agreed within 0.13 meV per atom in nine of ten, but about one magnetic run in fifty ended in another state."}, "notes": ["A learned potential took the relaxation's first steps, and DFT finished it. No distortion of lower symmetry was looked for, except any that an order of spins or orbitals brings, so the crystal may be unstable against one.", "The values with spin–orbit coupling rest on a further run, with no atom moved. All the others leave it out. In our tests on six compounds, our DFT code and VASP differed by 0.01 eV per atom on average in the coupling's effect on the formation energy.", "The hull is built from a list of measured and predicted phases of these elements, in the same method. Most of those were relaxed by a learned potential and then loosely by DFT, which in a few left the potential's cell as it was.", "In our tests the cohesive energies of 22 transition metals missed by 0.4 eV per atom on average, and a compound carries its elements' errors in proportion.", "The states at the Fermi level are averaged over about 0.1 eV.", "A label such as Ir1 counts that element's sites, in the structure's order.", "The formation energy is relative to fcc Sr (ferromagnetic in r²SCAN, unlike the real metal; the moments lower that metal by about 8 meV per Sr atom), fcc Ir and diamond Si."], "values": {"formation_energy_eV_per_atom": -0.886, "energy_above_hull_meV_per_atom": 81, "cohesive_energy_eV_per_atom": 5.96, "band_gap_eV": 0.0, "states_at_fermi_level_per_eV_per_atom": 0.4, "unenhanced_sommerfeld_coefficient_mJ_per_K2_per_mol_of_atoms": 0.95, "density_g_per_cm3": 9.96, "volume_Å3_per_atom": 17.61, "magnetic_order": "none", "formation_energy_with_spin_orbit_eV_per_atom": -0.87, "band_gap_with_spin_orbit_eV": 0.0, "states_at_fermi_level_with_spin_orbit_per_eV_per_atom": 0.44, "dimensions_of_bonding": 3, "is_polar": false, "nearest_neighbours_Å": {"Ir–Si": 2.43, "Sr–Ir": 3.2}, "neighbours": {"Sr": "8 Ir (4 at 3.20 and 4 at 3.30 Å) and 8 Si (4 at 3.23 and 4 at 3.26 Å) [1 more Si at 3.79 Å]", "Ir1": "4 Si at 2.43 Å, 4 Ir at 2.95 Å and 4 Sr at 3.30 Å", "Ir2": "5 Si (4 at 2.44 and 1 at 2.56 Å) and 4 Sr at 3.20 Å", "Si1": "4 Ir at 2.44 Å, 4 Si at 2.95 Å and 4 Sr at 3.26 Å", "Si2": "5 Ir (4 at 2.43 and 1 at 2.56 Å) and 4 Sr at 3.23 Å [1 more Sr at 3.79 Å]"}, "lowest_mixture_of_other_formulas": [{"formula": "Sr3Ir4Si4", "space_group": "I-43m", "share_of_atoms": 0.579, "formation_energy_eV_per_atom": -0.872, "structure_is_by_analogy": true}, {"formula": "Sr2Ir5Si4", "space_group": "Fmmm", "share_of_atoms": 0.232, "formation_energy_eV_per_atom": -0.846, "structure_is_from": "Alexandria"}, {"formula": "Ir4Si5", "space_group": "P2_1/m", "share_of_atoms": 0.19, "formation_energy_eV_per_atom": -0.716, "structure_is_from": "the Materials Project"}], "energy_above_that_mixture_meV_per_atom": -50}, "structure": {"origin_choice": 2, "cell": {"a": 4.173, "c": 10.113}, "sites": [["Sr", "2c", 0.25, 0.25, 0.2522], ["Ir", "2a", 0.75, 0.25, 0], ["Ir", "2c", 0.25, 0.25, 0.6243], ["Si", "2b", 0.75, 0.25, 0.5], ["Si", "2c", 0.25, 0.25, 0.8774]], "relaxed_in": "r²SCAN", "before_relaxation": {"source": "a calculated one from the Alexandria database", "space_group": "P4/nmm", "origin_choice": 2, "cell": {"a": 4.212, "c": 10.089}, "sites": [["Sr", "2c", 0.25, 0.25, 0.2529], ["Ir", "2a", 0.75, 0.25, 0], ["Ir", "2c", 0.25, 0.25, 0.6238], ["Si", "2b", 0.75, 0.25, 0.5], ["Si", "2c", 0.25, 0.25, 0.8756]]}}, "notes_on_the_results": {"notes": ["The crystal lies 81 meV per atom above another structure of this formula, one built by analogy with a form of BaIr₂Si₂, in space group P2_1/c. That structure has a formation energy of −0.967 eV per atom and 19.8 Å³ per atom, and is listed with 20 atoms in its primitive cell. On its own mesh of k-points, that structure's gap is zero in r²SCAN.", "No lower state came from starting with parallel or opposed spins."]}, "run_times": {"relaxation_and_ground_state": ["The learned potential PET-MAD, first guess at the structure, which DFT may not use (10 atoms): 11 s on 4 vCPUs (Intel Xeon).", "Our DFT code, r²SCAN single point, 10 runs: from 7 s (10 atoms, 216 k-points, light settings) to 53 s (20 atoms, 98 k-points, spin-polarised, light settings) on 4 vCPUs (Intel Xeon), summing to 3.7 min.", "Our DFT code, r²SCAN single point, 2 runs (20 atoms, 108 k-points, spin-polarised, light settings): 15 to 16 s each on 16 vCPUs (Intel Xeon).", "Our DFT code, r²SCAN relaxation (10 atoms, 256 k-points, 5 steps): 9 s on 16 vCPUs (Intel Xeon).", "Our DFT code, r²SCAN single point with band energies (10 atoms, 256 k-points, bands at 126 k-points): 8 s on 16 vCPUs (Intel Xeon).", "Our DFT code, r²SCAN single point with density of states (10 atoms, 147 k-points, 1,176-point k-mesh for the density of states): 21 s on 4 vCPUs (Intel Xeon).", "Our DFT code, r²SCAN+SOC single point with density of states (10 atoms, 147 k-points, 1,176-point k-mesh for the density of states): 39 s on 16 vCPUs (Intel Xeon).", "Together these used 40 vCPU-minutes."]}}